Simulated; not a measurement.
{"formula": "Fe2As", "space_group": "P4/nmm", "property": "relaxed structure and ground state", "method": {"name": "vdW-DF2", "program": "VASP 6.6.1", "in_general": "The crystal is relaxed with density functional theory in VASP, a plane-wave PAW code, using vdW-DF2, a nonlocal van der Waals functional, with spin. DFT starts from a learned potential's guess (PET-MAD or PET-OMat) where that lies near the starting structure, and from the starting structure too where the guess goes far. A few collinear magnetic orders are tried wherever a moment survives, and the relaxation keeps the starting symmetry unless such an order lowers it. All this is at 0 K, for perfectly ordered crystals, without zero-point energy, spin–orbit coupling or a Hubbard U. VASP gives the energies, forces and stresses, and our own optimiser moves the atoms and the cell, with the stress corrected for the finite cutoff.", "caveats": ["This functional's exchange is a GGA's, which makes a magnetic insulator's gap far too narrow, or closes it. In our test rev-vdW-DF2 gave NiCl₂ 1.0 eV, where HSE06 gave 4.2."]}, "notes": ["This functional's exchange is a GGA's, which makes a magnetic insulator's gap far too narrow, or closes it. In our test rev-vdW-DF2 gave NiCl₂ 1.0 eV, where HSE06 gave 4.2."], "values": {"volume_Å3_per_atom": 15.27, "density_g_per_cm3": 6.76, "formation_energy_eV_per_atom": 0.1, "band_gap_eV": 0.0, "magnetic_order": "antiferromagnetic", "net_spin_moment_μB_per_formula_unit": 0.0, "largest_atomic_spin_moment_μB": 2.66}, "structure": {"origin_choice": 2, "cell": {"a": 3.988, "c": 5.761}, "sites": [["Fe", "2a", 0.75, 0.25, 0], ["Fe", "2c", 0.25, 0.25, 0.2674], ["As", "2c", 0.25, 0.25, 0.7175]], "relaxed_in": "vdW-DF2", "starting_structure": "a measured one from the Crystallography Open Database", "before_relaxation": {"space_group": "P4/nmm", "origin_choice": 2, "cell": {"a": 3.627, "c": 5.973}, "sites": [["Fe", "2a", 0.75, 0.25, 0], ["Fe", "2c", 0.25, 0.25, 0.33], ["As", "2c", 0.25, 0.25, 0.735]]}}, "measured": ["Measured at an unlisted temperature: a = 3.627 Å and c = 5.973 Å (Arkiv foer Kemi, Mineralogi och Geologi, B 12, 1, 1935; COD 1011298). Cells that old were often given in kX units, and so may be 0.2% too short. The relaxed volume is 16.6% larger. In the measured cell, the relaxed fractional coordinates put the farthest atom 0.37 Å from its measured place. One Fe atom's 5 nearest As in the measured crystal lie at a mean of 2.56 Å, and in the relaxed one the same atoms lie at a mean of 2.78 Å. One Fe atom's 4 nearest Fe in the measured crystal lie at a mean of 2.68 Å, and in the relaxed one the same atoms lie at a mean of 2.52 Å. Either the calculation or the measurement may be at fault, since published coordinates are often much less sure than the cell."], "notes_on_the_results": {"notes": ["Relaxed Fe₂As: space group P4/nmm, 6 atoms in the primitive cell, 15.27 Å³ per atom, 6.76 g/cm³", "Neighbours: Fe1 has 8 Fe (4 at 2.52 and 4 at 2.82 Å) and 4 As at 2.57 Å [FeAs₄ tetrahedron, angles 102 to 114°]. Fe2 has 4 Fe at 2.52 Å and 5 As (1 at 2.59 and 4 at 2.82 Å) [1 more As at 3.17 Å]. As has 9 Fe (4 at 2.57, 1 at 2.59 and 4 at 2.82 Å).", "DFT ends in this structure both from the starting structure and from a learned potential's guess.", "Formation energy: 0.100 eV per atom, from ferromagnetic bcc Fe (space group Im-3m) and grey As (space group R-3m).", "Magnetism: undecided, since the lowest states are too close to rank with confidence. One has a net moment of 4.9 μB per formula unit, and the results here are for another, which is antiferromagnetic, with no net moment. Spins are parallel out to 2.82 Å, and opposed in all of the Fe2–Fe2 pairs at 3.89 Å and in none of the Fe1–Fe1 pairs at 3.99 Å. The spins form (001) layers 1.5 to 2.7 Å apart, three up and three down. The moments within atomic spheres, whose radii are about 0.4 of each atom's shortest bond and so grow with it, are Fe1 ±2.13, Fe2 ±2.66 μB.", "This is the lowest state found from 26 collinear starts. On the structure relaxed from parallel spins, rougher runs with fewer k-points give the states these energies in meV per Fe, by the share of pairs that are opposed: parallel, 0; this order (none of Fe1–Fe2 at 2.53 Å, none of Fe1–Fe1 at 2.79 Å, all of Fe2–Fe2 at 3.90 Å and none at 3.95 Å), +3.1; 1/4 of Fe1–Fe2 at 2.53 Å, half of Fe1–Fe1 at 2.79 Å, half of Fe2–Fe2 at 3.90 Å and half at 3.95 Å, +41; all of Fe1–Fe2 at 2.53 Å, none of Fe1–Fe1 at 2.79 Å, all of Fe2–Fe2 at 3.90 Å and none at 3.95 Å, +228. With each relaxed and with the full k-points, this state lies 1.8 meV per Fe below parallel spins. The list leaves out further states, from +45 up.", "Band gap (vdW-DF2): none, so it is a metal. The density of states at the Fermi level, averaged over about 0.1 eV, is 0.79 per eV per atom."]}, "run_times": {"this_calculation": ["VASP, vdW-DF2 single point, 32 runs: from 46 s (6 atoms, 75 k-points, spin-polarised, light settings) to 74 min (12 atoms, 144 k-points, spin-polarised, light settings) on 16 vCPUs, summing to 4.0 h.", "VASP, vdW-DF2 single point (24 atoms, 64 k-points, spin-polarised, light settings): 13 min on 32 vCPUs (Intel Xeon).", "The learned potential PET-OMat, finite-difference Hessian to precondition DFT's relaxation, 9 runs: from 8 s to 16 s (both of those: 6 atoms) on 4 vCPUs, summing to 1.9 min.", "VASP, vdW-DF2 relaxation, 8 runs (spin-polarised): from 3.0 min (6 atoms, 96 k-points, 3 steps) to 46 min (12 atoms, 108 k-points, 8 steps) on 16 vCPUs (AMD EPYC), summing to 2.2 h.", "VASP, vdW-DF2 relaxation (24 atoms, 54 k-points, spin-polarised, 6 steps): 81 min on 32 vCPUs (AMD EPYC).", "VASP, vdW-DF2 single point with band energies (12 atoms, 256 k-points, bands at 85 k-points, spin-polarised): 8.6 min on 16 vCPUs (AMD EPYC).", "Together these used 151 vCPU-hours."]}}